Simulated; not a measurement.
{"formula": "NbRh3", "space_group": "Pm-3m", "property": "the elastic constants, and the bulk, shear and Young's moduli", "method": {"name": "small strains, starting from the crystal as relaxed in BEEF-vdW", "program": "VASP 6.6.1", "run_in": "BEEF-vdW", "as_run": ["VASP strained the relaxed crystal, in BEEF-vdW."], "in_general": "The cell is strained slightly along each independent direction, its atoms are relaxed, and the elastic constants are read from the stresses, in the ground state's own method and magnetic order. The moduli are Hill's means for a dense polycrystal at 0 K. They say how a perfect crystal gives at first, and nothing of when it yields or breaks. Our DFT code, VASP or ABINIT gives the forces and stresses, and our own scripts fit the constants to them. Outside our DFT code they also relax the atoms, and they correct VASP's stress for its cutoff."}, "notes": ["VASP strained the relaxed crystal, in BEEF-vdW."], "structure": {"cell": {"a": 3.908}, "sites": [["Nb", "1a", 0, 0, 0], ["Rh", "3c", 0, 0.5, 0.5]], "relaxed_in": "BEEF-vdW", "starting_structure": "a measured one from the Crystallography Open Database"}, "values": {"bulk_modulus_in_GPa": 238, "shear_modulus_in_GPa": 142, "Young's_modulus_in_GPa": 354}, "notes_on_the_results": {"notes": ["Elastic constants in GPa (atoms relaxed under strains of about 2%): C₁₁ = 377, C₁₂ = 169, C₄₄ = 174.", "A polycrystal, by Hill's mean: bulk modulus 238 GPa, shear modulus 142 GPa, Young's modulus 354 GPa, Poisson's ratio 0.25."]}, "run_times": {"this_calculation": ["The learned potential PET-OMat, finite-difference Hessian to precondition DFT's relaxation, 2 runs (4 atoms): 1 s each on 4 vCPUs (AMD EPYC).", "VASP, BEEF-vdW relaxation in a fixed cell for the elastic constants, 2 runs (4 atoms, 19×19×19 k-mesh, 1 step): 5.2 to 6.8 min each on 16 vCPUs (AMD EPYC).", "Together these used 3.2 vCPU-hours."]}}